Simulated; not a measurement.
{"formula": "Ba3YRu2O9", "space_group": "P6_3/mmc", "property": "magnetocrystalline anisotropy and orbital moments", "method": {"name": "r²SCAN with spin–orbit coupling, in the projected form, by second variation", "program": "dft", "known_error": "Our tests hardly cover such a crystal, and so don't give its error. r²SCAN has no unique form for spins that can tilt. On 60 random magnets with small cells, in the DFT code but with older PAW data and coarser k-meshes, the spin–orbit part in its multicollinear form, which we trust less, differed from the projected form's by a median of 21%, and had the other sign for 6. In the projected form, second variation came within 10% of self-consistent runs for 56 of the 58 of those that had both."}, "notes": ["With 4d and 5d ions we have set three insulators against measurements, whose sizes are uncertain by a factor of two or three. For SrRu₂O₆ and NaOsO₃ r²SCAN gave the measured easy axis, but a smaller size, by up to about five times, or fifteen with canting left out. For (NH₄)₂ReF₆, with rubidium standing in for its ammonium, it gave about twice the size that a powder's susceptibility suggests, and the other sign.", "The anisotropy is for 0 K, and includes the dipolar energy. We haven't tested the orbital moments against measurements.", "An element's sites are numbered as they come in the structure.", "The remaining notes are on the crystal's structure and ground state.", "r²SCAN can choose the wrong magnetic order, or give one to a crystal that really has none."], "caution": "The crystal's structure or ground state is in some doubt; see the notes after the results.", "structure": {"cell": {"a": 5.911, "c": 14.463}, "sites": [["Ba", "2b", 0, 0, 0.25], ["Ba", "4f", "1/3", "2/3", 0.0982], ["Y", "2a", 0, 0, 0], ["Ru", "4f", "1/3", "2/3", 0.6617], ["O", "6h", 0.5111, 0.0222, 0.25], ["O", "12k", 0.1757, 0.3514, 0.5886]], "relaxed_in": "r²SCAN", "starting_structure": "a calculated one from the Materials Project"}, "values": {"anisotropy_constant_MJ_per_m3": -3.11, "anisotropy_energy_meV_per_magnetic_atom": -2.1, "easy_plane_at_right_angles_to": "c", "direction_is_clear_of_the_known_error": null, "orbital_moments_μB": {"spins along c": {"Ru": -0.014, "O1": 0.005, "O2": 0.005}, "spins along a": {"Ru": 0.017, "O1": 0.005, "O2": 0.005}}}, "ground_state": {"method": "r²SCAN", "program": "dft", "energy_above_hull_meV_per_atom": 0, "magnetic_order": "antiferromagnetic"}, "notes_on_the_results": {"notes": ["In the calculated order, spins are parallel out to 2.55 Å, and opposed in all of the Ru–Ru pairs at 5.79 Å and in none at 5.91 Å. The real crystal's pattern can be another.", "These values may be far off, even in sign, since it is an insulator whose Ru has a d orbital of the minority spin that is 61% full.", "Spin–orbit coupling is added to the collinear state by second variation. In r²SCAN the spin moments within atomic spheres are Ru ±1.36, O1 ±0.09, O2 ±0.12 μB. Without spin–orbit coupling, and on a rough k-mesh, the gap is about 0.7 eV.", "The spins come out lying in the plane at right angles to c. Along c they cost 2.12 meV per magnetic atom more, so K = −3.11 MJ/m³.", "In meV per magnetic atom, the energy along a less that along c is made of −2.12 from spin–orbit coupling in second variation and +0.00 from the dipolar fields between the atoms (without a sample's shape). Half the change in each element's spin–orbit energy is Ba +0.15, Y −0.02, Ru −2.36, O −0.04. That splits what two elements cause together equally between them, and would add up to the first part if second order were exact.", "Orbital moments are means over a site's atoms, projected on orthogonalised (Löwdin) atomic orbitals, in second variation, and positive where parallel to the atom's spin.", "The dipolar part is summed over the spin density of the run without spin–orbit coupling. It leaves out each atom's field on itself, taking an atom to be all the points that lie nearest to it. With touching spheres as the atoms, it would be −0.01 meV per magnetic atom, in place of +0.00.", "In its projected form, r²SCAN sees the spin density only along the direction that is being tested, so a tilt of the spins away from that direction has no exchange field.", "The finest k-mesh has 400 points, with a smearing of 0.05 eV. The directions are compared by their free energies at that smearing. The PAW data and the cutoff, of 594 eV, are the defaults of the DFT code.", "The remaining notes are on the crystal's structure and ground state.", "Without a U, the gap in r²SCAN of a compound with moments on an open d shell can be several times too narrow.", "The ground state leaves out spin–orbit coupling, which is strong on Ru, and can change or remove the moments, and with them the order and any gap."]}, "run_times": {"this_property": ["r²SCAN single point (30 atoms, 50 k-points, spin-polarised): 28 s on 8 vCPUs (Intel Xeon).", "NumPy and SciPy, dipolar sum over the spin density: 18 s on 8 vCPUs (Intel Xeon).", "r²SCAN single point with force-theorem magnetic anisotropy, continued from the converged state, 2 runs (30 atoms, 50 k-points, spin-polarised): 82 s and 3.5 min (400-point k-mesh for the non-self-consistent bands) on 8 vCPUs (Intel Xeon).", "Together these used 45 vCPU-minutes."]}}